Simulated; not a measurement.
{"film": "amorphous In–Ga oxide (In:Ga = 1:2)", "defect": "an oxygen vacancy", "method": "Plane-wave PAW DFT in VASP 6.6.1, with the potentials In_d, Ga_d_GW, Zn, O and H, at 450 eV, in a periodic amorphous cell of about 72 metal atoms, made self-consistent at the one k-point (¼, ¼, ¼). Each run begins with a rough one in PBEsol, which in a charged cell gives a BRMIX warning, as it starts from neutral atoms. Every run is a single point at a structure that r²SCAN relaxed in our DFT code, in a cell that a learned potential had quenched. A defect's structure is a minimum from a search about one site. It needn't be the lowest there, nor its charge the stable one. The cell has one defect for about 100 O, and a uniform background cancels any charge. Its O are matched to the perfect film's by the least movement, which also names any vacant site, and a distance from the defect is from the nearest of that site and its H. r²SCAN and LAK are meta-GGAs, and HSE06 is a screened hybrid. A shift is a core electron's binding energy, as XPS sees it, less its element's mean in the perfect cell. An initial-state shift has no hole, and is that of the depth of r²SCAN's 1s level, for the metals too. A shift with the hole comes from the cost in total energy of taking an electron from one atom's O 1s, In 3d, Ga 2p or Zn 2p shell and out of the cell, while the valence electrons relax, without spin, and the atoms and the other core electrons are held. That cost less the 1s level's depth is set against its mean over eight O, or two atoms of that metal, drawn at random from the perfect cell, and the difference is added to the initial-state shift. A defect's cell is aligned with the perfect one on the levels of the half of the atoms that lie furthest from the defect. The atoms described are any hydroxyl's O, the nearest metal to any H on metal and, where electrons are trapped, the nearby metal or pair of metals whose spheres gain most s electrons in r²SCAN. Beside an H, those must also match the metals that hold the electrons in our DFT code. If that leaves no O or no metal, the most changed one is added, which is that within 4 Å whose 1s level the defect moves most, up or down. In, Ga and Zn count as bonded to O within 2.65, 2.35 and 2.5 Å, and to H within 2.45, 2.2 and 2.25, and H to O within 1.3.", "film's_making": "The film is modelled by 8 cubic, periodic and stoichiometric cells of 180 atoms, with no surface and no hydrogen of their own. A learned potential cooled each from a melt, at 10 K/ps from 1,900 to 700 K, at no pressure. r²SCAN relaxed the cells to zero pressure, though a cube keeps a shear stress of about 1 GPa, and aged them: it put a vacancy (neutral, and +2) or a proton at each O, or a hydride beside each metal atom, relaxed, undid that and relaxed again, and kept any form that was over 0.04 eV lower with no O–O or metal–metal bond. A wider search can still find lower ones. A sputtered or ALD film isn't made so, and its structure may differ.", "known_errors": "An initial-state shift can have the wrong sign beside a defect: in our first 450 or so defects, r²SCAN's hole added 0.4 to 1.0 eV at a hydroxyl, and took 0.3 to 1.0 eV from a metal with trapped electrons, 0.2 ± 0.1 from a hydride's metal and 0.1 ± 0.2 from an O beside a vacancy. Beside a charged defect that was alone, with no free carriers, the shifts would be roughly 0.2 eV higher for each positive charge and lower for each negative one, which can be 100% of them, and that isn't added. The few drawn atoms leave the zero of the shifts with a hole unsure by about 0.04 eV, or 8% of a shift of 0.5 eV. In five defects' cells, a cutoff of 600 eV or four k-points moved r²SCAN's shifts by at most 0.01 eV, or 2% of their mean size. Between gases, such shifts were within about 5% of those of PySCF with all electrons, though each metal had only two or three gases. No larger cell was tried, and no second code has repeated a film.", "lab_check": "Against hydroxyls' measured O 1s shifts in eight crystalline hydroxides and oxyhydroxides, r²SCAN's were 14% (0.16 eV) off on average, mostly too small, which passes our bar of 25%. LAK's and HSE06's were 12% off. In amorphous InGaZnO₄, ZnGa₂O₄ and ZnAl₂O₄, seven separations of O 1s from a metal's line, less the same in that metal's own oxide, were 92% (0.23 eV) off in r²SCAN, which misses that bar, though the sources themselves scatter by 0.1 to 0.3 eV. The shifts of metal–metal bonds in GaSe and InSe had the right sign and were 33% too small, but are too few for a test. No shift at a vacancy or a hydride was checked.", "series": "XPS shifts: oxygen vacancies in amorphous In–Ga oxide (In:Ga = 1:2)", "cell": {"name": "cell 5, site 80", "atoms_with_no_defect": "In24 Ga48 O108", "side_Å": 13.04, "film's_density_g/cm³": 5.82}, "charge": "0", "metals_about_the_vacant_site_in_the_perfect_film": "In3Ga", "atoms_within_4_Å_of_the_defect_or_described_below,_by_their_numbers_in_this_cell,_xyz_in_Å": "the vacant site: 0.00 0.00 0.00; Ga 41: 1.24 -0.14 1.29; In 20: 1.02 0.42 -1.61; In 9: -1.13 -1.58 -0.44; O 136: -2.23 0.26 -0.29; O 152: -0.28 0.77 2.25; O 147: 2.69 -0.13 -0.07; In 17: -1.80 1.84 1.01; O 167: 0.19 -2.21 -2.00; O 81: -0.70 1.05 -2.78; O 134: 1.70 -1.85 1.87; O 156: 1.87 2.33 -0.96; O 83: -0.07 3.14 1.08; O 122: -0.55 -3.35 0.57; O 158: 2.29 1.29 2.23; In 16: -2.68 0.48 -2.34; O 90: -2.98 -2.17 0.55; Ga 70: 0.94 2.57 2.54; O 159: -2.39 -1.68 -2.48; Ga 61: 0.84 3.75 -0.47", "about_this_form": ["In r²SCAN this form's highest filled level lies 0.3 to 0.7 eV under the conduction edge. "], "atoms": [{"line": "O 1s of atom 152", "is": "the most changed O within 4 Å", "neighbours_(and_how_many_O_each_metal_has)": "Ga at 2.02 Å (4 O), In at 2.10 Å (5 O), Ga at 2.20 Å (5 O), In at 2.23 Å (5 O)", "from_the_defect_Å": 2.4, "in_the_perfect_film": "In at 2.06 Å (5 O), Ga at 2.06 Å (5 O), Ga at 2.07 Å (5 O), In at 2.23 Å (6 O)", "moved_from_there_Å": 0.18, "initial-state_shift_in_r²SCAN_eV": 0.69, "of_which_the_change_from_the_perfect_film_eV": 0.32, "shift_with_the_hole_eV": {"r²SCAN": 0.22, "LAK": 0.18, "HSE06": 0.23}}, {"line": "In 3d of atom 20", "is": "a metal with a share of the trapped electrons", "neighbours": "O at 2.09, 2.18, 2.19 and 2.33 Å; nearest metal Ga at 2.96 Å", "from_the_defect_Å": 1.95, "in_the_perfect_film": "O at 2.05, 2.10, 2.16, 2.17 and 2.32 Å; nearest metal Ga at 3.15 Å", "moved_from_there_Å": 0.13, "s_electrons_gained_in_r²SCAN": 0.08, "initial-state_shift_in_r²SCAN_eV": 0.26, "of_which_the_change_from_the_perfect_film_eV": 0.2, "shift_with_the_hole_eV": {"r²SCAN": -0.44, "LAK": -0.43, "HSE06": -0.52}}, {"line": "Ga 2p of atom 41", "is": "a metal with a share of the trapped electrons", "neighbours": "O at 1.87, 1.99, 2.02 and 2.02 Å; nearest metal In at 2.96 Å", "from_the_defect_Å": 1.79, "in_the_perfect_film": "O at 1.85, 1.87, 1.96, 2.02 and 2.06 Å; nearest metal Ga at 2.94 Å", "moved_from_there_Å": 0.11, "s_electrons_gained_in_r²SCAN": 0.06, "initial-state_shift_in_r²SCAN_eV": 0.63, "of_which_the_change_from_the_perfect_film_eV": 0.32, "shift_with_the_hole_eV": {"r²SCAN": -0.03, "LAK": -0.06, "HSE06": -0.04}}], "other_atoms_within_4_Å": {"columns": "the atom (and its neighbours), its distance from the defect in Å, its initial-state shift in r²SCAN, and the change in that from the perfect film, in eV", "rows": ["In 9 (5 O, was 6 O) 1.99 0.28 0.28", "O 136 (In3, was In3Ga) 2.27 -0.10 0.17", "O 147 (In3Ga) 2.69 0.22 0.10", "In 17 (5 O, was 6 O) 2.77 0.20 -0.06", "O 167 (InGa2) 2.99 -0.07 -0.17", "O 81 (In3) 3.05 -0.13 -0.09", "O 134 (InGa3) 3.13 0.03 -0.03", "O 156 (In2Ga) 3.13 -0.11 0.02", "O 83 (InGa2) 3.32 0.13 0.15", "O 122 (InGa2) 3.44 -0.13 0.03", "O 158 (Ga3) 3.45 0.76 -0.06", "In 16 (5 O) 3.59 0.01 -0.05", "O 90 (InGa3) 3.73 0.06 -0.05", "Ga 70 (5 O) 3.74 0.24 0.12", "O 159 (In2Ga2) 3.83 0.30 -0.18", "Ga 61 (4 O) 3.87 -0.06 0.03"]}, "initial-state_shifts_in_r²SCAN_of_the_cell's_107_O": {"mean_change_from_the_perfect_film_of_the_12_within_4_Å_eV": 0.02, "greatest_eV": {"here": 0.76, "at_the_same_sites_in_the_perfect_film": 0.82}, "number_over_+0.8_eV": {"here": 0, "at_the_same_sites_in_the_perfect_film": 2}}, "mean_seconds_for_one_hole_on_16_vCPUs,_with_the_last_two_starting_from_r²SCAN's_orbitals": {"the start in PBEsol": 276, "r²SCAN": 420, "LAK": 527, "HSE06": 2523}, "run_times": ["r²SCAN ground state, with core levels and field gradients, in VASP, 2 runs (179 to 180 atoms): 662 to 675 s each on 16 vCPUs (AMD EPYC, Intel Xeon).", "single points with a core hole in r²SCAN, then LAK, then HSE06, in VASP, 3 runs (179 atoms): 3,530 to 4,016 s each on 16 vCPUs (AMD EPYC, Intel Xeon).", "LAK ground state, with core levels and field gradients, in VASP (179 atoms): 1,090 s on 16 vCPUs (AMD EPYC).", "HSE06 ground state, with core levels and field gradients, in VASP (179 atoms): 2,760 s on 16 vCPUs (Intel Xeon)."]}